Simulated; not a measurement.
{"formula": "Ni2NbGa", "space_group": "Fm-3m", "property": "relaxed structure and ground state", "method": {"name": "r²SCAN+D4", "program": "dft", "in_general": "The crystal is relaxed with density functional theory in a plane-wave PAW code, using r²SCAN+D4, with spin. That is r²SCAN, a meta-GGA functional, with the D4 correction for dispersion forces. DFT starts from a learned potential's guess (PET-MAD or PET-OMat) where that lies near the starting structure, and from the starting structure too where the guess goes far. A few collinear magnetic orders are tried wherever a moment survives, and the relaxation keeps the starting symmetry unless such an order lowers it. All this is at 0 K, for perfectly ordered crystals, without zero-point energy, spin–orbit coupling or a Hubbard U. D4 adds an attraction between pairs of atoms, whose strength goes by their elements, their numbers of neighbours and their estimated charges, and a term for triples. For many elements the pairs' strength can change abruptly with the number of neighbours, which put steps of up to 40 meV per atom in the energies of their measured crystals as we scaled the cells. Such steps turned up with Be, Na, Mg, K, Ca, Cr, Mn, Fe, Co, Ni, Rb, Sr, Tc, Ru, Pd, In, Sn, Cs, Ba, Eu, Re, Os, Tl and Pb, though seldom with some of them. Smaller ones, of up to about 7 meV per atom, also turned up with some of the other elements, most often Mo and W."}, "notes": ["The dispersion term of r²SCAN+D4 can change abruptly with an atom's number of neighbours. As we scaled measured crystals' cells, this put steps of up to 12 meV per atom in the energies of some with Ni. We didn't check this crystal or its elements' references for such a step. One could make its cell and energy wrong."], "values": {"volume_Å3_per_atom": 12.96, "density_g_per_cm3": 8.97, "formation_energy_eV_per_atom": -0.366, "band_gap_eV": 0.0, "magnetic_order": "none"}, "structure": {"cell": {"a": 5.919}, "sites": [["Ni", "8c", 0.25, 0.25, 0.25], ["Nb", "4a", 0, 0, 0], ["Ga", "4b", 0.5, 0.5, 0.5]], "relaxed_in": "r²SCAN+D4", "starting_structure": "a calculated one from the Materials Project", "before_relaxation": {"space_group": "Fm-3m", "cell": {"a": 5.947}, "sites": [["Ni", "8c", 0.25, 0.25, 0.25], ["Nb", "4a", 0, 0, 0], ["Ga", "4b", 0.5, 0.5, 0.5]]}}, "notes_on_the_results": {"notes": ["Relaxed Ni₂NbGa: space group Fm-3m, 4 atoms in the primitive cell, 12.96 Å³ per atom, 8.97 g/cm³", "Neighbours: Ni has 4 Nb at 2.56 Å, 4 Ga at 2.56 Å and 6 Ni at 2.96 Å. Nb has 8 Ni at 2.56 Å and 6 Ga at 2.96 Å. Ga has 8 Ni at 2.56 Å and 6 Nb at 2.96 Å.", "Formation energy: −0.366 eV per atom, from ferromagnetic fcc Ni (space group Fm-3m), bcc Nb (space group Im-3m) and α-Ga (space group Cmce).", "Magnetism: no moments. No lower state came from starting with parallel or opposed spins.", "Band gap (r²SCAN+D4): none, so it is a metal. The density of states at the Fermi level, averaged over about 0.1 eV, is 0.52 per eV per atom."]}, "run_times": {"this_calculation": ["r²SCAN+D4 single point, 11 runs: from 3 s (4 atoms, 9×9×9 k-mesh, light settings) to 15 s (8 atoms, 432 k-points, spin-polarised, light settings) on 4 vCPUs, summing to 88 s.", "r²SCAN+D4 relaxation, 2 runs (4 atoms): 15 s (9×9×9 k-mesh, 5 steps) and 28 s (16×16×16 k-mesh, 4 steps) on 4 vCPUs (Intel Xeon).", "r²SCAN+D4 single point with band energies (4 atoms, 1,024 k-points, bands at 145 k-points): 9 s on 4 vCPUs (Intel Xeon).", "Together these used 9.3 vCPU-minutes."]}}